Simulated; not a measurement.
{"formula": "BaTeSe2", "space_group": "C222", "property": "relaxed structure and formation energy", "method": {"name": "r²SCAN+rVV10", "program": "dft"}, "notes": ["The values with spin–orbit coupling rest on a further run, with no atom moved. All the others leave it out.", "The hull is built from a list of measured and predicted phases of these elements, in the same method. Most of those were relaxed by a learned potential and then loosely by DFT, which in a few left the potential's cell as it was.", "The states at the Fermi level are averaged over about 0.1 eV.", "The formation energy is relative to bcc Ba, trigonal Te and trigonal Se."], "values": {"formation_energy_eV_per_atom": -1.127, "energy_above_hull_meV_per_atom": 117, "cohesive_energy_eV_per_atom": 3.66, "band_gap_eV": 0.0, "states_at_fermi_level_per_eV_per_atom": 0.18, "unenhanced_sommerfeld_coefficient_mJ_per_K2_per_mol_of_atoms": 0.42, "density_g_per_cm3": 4.94, "volume_Å3_per_atom": 35.5, "magnetic_order": "none", "formation_energy_with_spin_orbit_eV_per_atom": -1.127, "band_gap_with_spin_orbit_eV": 0.0, "states_at_fermi_level_with_spin_orbit_per_eV_per_atom": 0.18, "dimensions_of_bonding": 3, "is_polar": false, "nearest_neighbours_Å": {"Se–Se": 2.59, "Te–Te": 2.76, "Ba–Se": 3.35}, "neighbours": {"Ba": "8 Se at 3.35 to 3.41 Å and 2 Te at 3.97 Å", "Te": "1 Te at 2.76 Å, 2 Se at 2.82 Å and 2 Ba at 3.97 Å", "Se": "1 Se at 2.59 Å, 1 Te at 2.82 Å (Se–Se–Te 148°) and 4 Ba at 3.35 to 3.41 Å"}, "lowest_mixture_of_other_formulas": [{"formula": "BaTeSe3", "space_group": "Pnma", "share_of_atoms": 0.625, "formation_energy_eV_per_atom": -1.033, "structure_is_by_analogy": true}, {"formula": "BaSe", "space_group": "Fm-3m", "share_of_atoms": 0.25, "formation_energy_eV_per_atom": -2.395, "structure_is_from": "the Materials Project"}, {"formula": "Te", "share_of_atoms": 0.125}], "energy_above_that_mixture_meV_per_atom": 117}, "structure": {"cell": {"a": 6.248, "b": 14.605, "c": 6.225}, "sites": [["Ba", "4k", 0.25, 0.25, 0.2476], ["Te", "4i", 0, 0, 0.2218], ["Se", "8l", 0.2449, 0.1615, 0.746]], "relaxed_in": "r²SCAN+rVV10", "before_relaxation": {"source": "a calculated one from the Alexandria database", "space_group": "C2", "cell": {"a": 14.814, "b": 6.369, "c": 6.288, "beta": 91.28}, "sites": [["Ba", "4c", 0.2468, 0, 0.2517], ["Te", "4c", 0.0069, 0.7157, 0.7216], ["Se", "4c", 0.1559, 0.9865, 0.749], ["Se", "4c", 0.1667, 0.5047, 0.2427]]}}, "notes_on_the_results": {"notes": ["DFT reaches this structure both by itself and after a learned potential has taken the relaxation's first steps. No distortion of lower symmetry was looked for, except any that an order of spins or orbitals brings, so the crystal may be unstable against one.", "The crystal's relaxation began in space group C2 with 8 atoms in the primitive cell, and ended within 0.03 Å of the higher symmetry of space group C222.", "Through its 8 Se, Ba shares faces with 4 Ba, and edges with 4 Ba. That count leaves out Te.", "Another structure of this formula, one from Alexandria in space group Pm, lies 97 meV per atom below the crystal. That structure has a formation energy of −1.224 eV per atom and 31.4 Å³ per atom, and is listed with 4 atoms in its primitive cell. On its own mesh of k-points, that structure's gap is zero in r²SCAN+rVV10.", "No moments survive from a start with parallel spins.", "Its electrons could fill whole bands, but these overlap the next by at least 1.86 eV."], "on_the_method": {"known_error": "On compounds with a large volume per atom in our tests, it missed measured formation enthalpies by 0.06 eV per atom and volumes by 1.7% on average. Its competing phases and elements may have used any of our builds. Put on one zero, their energies agreed within 0.13 meV per atom in nine of ten, but about one magnetic run in fifty ended in another state."}}, "run_times": {"relaxation_and_ground_state": ["The learned potential PET-MAD, first guess at the structure, which DFT may not use (8 atoms): 20 s on 4 vCPUs (AMD EPYC).", "r²SCAN+rVV10 single point, 3 runs (8 atoms): from 12 s (36 k-points, spin-polarised) to 20 s (120 k-points, light settings) on 4 vCPUs, summing to 46 s.", "r²SCAN+rVV10 single point (8 atoms, 120 k-points, spin-polarised, light settings): 11 s on 16 vCPUs (AMD EPYC).", "r²SCAN+rVV10 relaxation, 4 runs (8 atoms): from 11 s (144 k-points, 2 steps) to 40 s (320 k-points, 6 steps) on 16 vCPUs, summing to 94 s.", "r²SCAN+rVV10 single point with band energies (8 atoms, 160 k-points, bands at 254 k-points): 34 s on 16 vCPUs (AMD EPYC).", "r²SCAN+rVV10 single point with density of states (8 atoms, 90 k-points, 720-point k-mesh for the density of states): 16 s on 16 vCPUs (AMD EPYC).", "r²SCAN+rVV10+SOC single point with density of states (8 atoms, 90 k-points, 720-point k-mesh for the density of states): 60 s on 16 vCPUs (AMD EPYC).", "Together these used 62 vCPU-minutes."]}}